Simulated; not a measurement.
{"subject": "Diffusion of Pt along the coincidence interface of Mo(001) with TiN(001)", "series": ["Solutes and the host's own atoms diffusing along the coincidence interface of Mo(001) with TiN(001), in which the moving element changes", "Diffusion of Pt along interfaces of Mo (bcc), in which the liner or cap changes"], "method": "Plane-wave PAW r²SCAN, at a cutoff of 570 eV, with no spin–orbit coupling, zero-point energy, tunnelling or entropy. The periodic cell has 146 sites and one defect, 8.9 Å from its images. Its size is fixed, as are the atoms at its second interface, 15.0 Å away through the Mo and 8.6 Å on the other side. The perfect crystal's cell has 128 sites, and meshes that are about as dense. A learned potential proposed the defect's forms and the hops between them, some of several atoms at once, from 4.5 Å into the Mo, where heights are negative, to 1.0 Å beyond the interface. The guest wasn't tried on the sites of the TiN or inside that, where it may lie lower. An optimiser of ours then relaxed on r²SCAN's forces the forms that might be lowest, and the forms and saddles of the lowest routes, aiming at 0.03 eV/Å, on 5 k-points and with a Gaussian smearing of 0.25 eV. Those runs had no spin. It passed by those of the host's hops that the potential, corrected by the case's DFT results, put about 0.3 eV or more under their route's top. For some lesser hop it found only a path that stays under the route's top, and no saddle. Hops in which atoms pass from site to site in a ring round the cell were left out. Each relaxed hop was traced from end to end, in steps that move no atom by more than about 1 Å, so a short one may have no points but its ends and its top. No frequencies were calculated. Each energy is a single point on 33 k-points, with a search for lower electronic states, extrapolated from a smearing of 0.15 eV. There the program solves a few k-points and interpolates to the rest, and the search's trials take a coarser mesh. The other methods are such single points on r²SCAN's deciding structures, on 33 k-points, scaled to their own volume of Mo: PBEsol (480 eV, lengths × 0.9932) and RPBE (480 eV, lengths × 1.008). Lengths, charges and moments are r²SCAN's. A route is a chain of hops that carries Pt on without end, at least partly along the named direction, and its migration barrier is its highest point over that defect's lowest form. A guest and its vacancy or extra atom travel together, within about half the cell's width, so routes on which they part are left out. Each activation energy counts from the lowest state in its own cell, so where the interface binds the mover it can have a higher one than the crystal and still carry more. An activation energy adds the cost of forming that defect from the lowest state of Pt in the same cell, with the host's atoms taken from or given to the perfect crystal.", "known_errors": "In random cases without a gap, a second search, twice as hard and on another potential, changed the easiest direction's value by 0.03 eV on average (2% of the mean value), and by over 0.1 eV in 4 of 32, and the other direction's by 0.02 eV on average (1% of the mean value), and by over 0.1 eV in 3 of 32. In tests, mostly of metals' grain boundaries, a new search in a cell of about twice the area changed the easiest direction's value by 0.15 eV on average (8% of the mean value), and by over 0.1 eV in 7 of 12, and the other direction's by 0.13 eV on average (6% of the mean value), and by over 0.1 eV in 3 of 11. One ordered boundary or interface at 0 K isn't a real one, which is more disordered and has many routes.", "lab_check": "This sort missed its lab check, of activation energies along wires' interfaces. Differences between liners or caps were off by 0.39 eV, or 128% of their measured size. Real liners and caps are often amorphous, and ours are crystals.", "clean_interface": {"method": "r²SCAN", "surface_cells_of_wire_and_partner": [8, 9], "angle_between_their_shortest_lattice_vectors_deg": 45.0, "wire_strain_percent": 0, "partner_principal_strains_percent": [-0.7, -0.7], "wire_thickness_A": 15.0, "partner_thickness_A": 8.7, "wire_atoms_in_a_full_layer": 8, "wire_atoms_added_at_the_interface": 2, "wires_outer_layers": [{"atoms": 10, "spacing_from_the_partners_first_layer_A": 2.23}], "pairs_across_the_interface": {"Mo-N": {"shortest_A": 2.03, "within_2.7_A": {"pairs_per_nm2": 11.3, "mean_A": 2.19}}, "Mo-Ti": {"shortest_A": 2.56, "within_3.77_A": {"pairs_per_nm2": 46.6, "mean_A": 3.04}}}, "work_of_separation_J_m2": 2.38, "parted_face": "The faces keep the interface's own arrangement or number of atoms, so they aren't both perfect.", "work_of_adhesion_against_a_perfect_face_J_m2": 2.26, "work_of_parting_one_layer_within_the_wire_J_m2": 4.89, "found_by": "learned potentials' searches over translations and the number of the wire's atoms, with the lowest forms relaxed in r²SCAN. The orientation and termination were chosen, and the interface was kept sharp."}, "doubts": ["Some of these results are doubtful; see the notes after them."], "in_the_perfect_crystal": [{"defect": "Pt on a site", "searched": {"PET-MAD": {"starts": 5, "forms": 1}, "r²SCAN": {"forms": 1}}, "forms": [{"form": "A", "Pt": {"neighbours_A": {"Mo": [2.78, 2.78, 2.78, 2.78, 2.78, 2.78, 2.79, 2.79, 3.1, 3.1, 3.1, 3.1, 3.1, 3.1]}, "next_atom_beyond_those_A": 4.46, "Voronoi_volume_A3": 16.1, "from_the_nearest_Mo_site_A": 0.0, "Bader_charge_e": -1.36}, "over_the_lowest_form_eV": {"r²SCAN": 0.0}}], "lowest_form_over_the_lowest_state_of_Pt_here_eV": {"r²SCAN": 0.0, "PBEsol": 0.0, "RPBE": 0.0}}, {"defect": "Pt in place of Mo, with one Mo vacancy", "searched": {"PET-MAD": {"starts": 25, "forms": 5, "paths": 10}, "r²SCAN": {"forms": 3, "paths": 3}}, "forms": [{"form": "A", "Pt": {"neighbours_A": {"Mo": [2.73, 2.73, 2.73, 2.8, 2.8, 2.8, 2.85, 3.01, 3.01, 3.01, 3.19, 3.19, 3.19]}, "next_atom_beyond_those_A": 4.34, "Voronoi_volume_A3": 17.5, "from_the_nearest_Mo_site_A": 0.13, "Bader_charge_e": -1.3}, "emptiest_Mo_site_before_it_was_emptied": {"neighbours_A": {"Mo": [2.73, 2.73, 2.73, 2.73, 2.73, 2.73, 2.73, 2.73, 3.15, 3.15, 3.15, 3.15, 3.15, 3.15]}, "next_atom_beyond_those_A": 4.46, "Voronoi_volume_A3": 15.6}, "nearest_atom_to_that_site_now_A": 2.6, "Pt_to_that_A": 2.6, "over_the_lowest_form_eV": {"r²SCAN": 0.0}}, {"form": "B", "Pt": {"neighbours_A": {"Mo": [2.75, 2.75, 2.75, 2.75, 2.8, 2.8, 2.8, 2.8, 3.09, 3.09, 3.1, 3.1, 3.16]}, "next_atom_beyond_those_A": 4.4, "Voronoi_volume_A3": 16.4, "from_the_nearest_Mo_site_A": 0.04, "Bader_charge_e": -1.41}, "emptiest_Mo_site_before_it_was_emptied": {"neighbours_A": {"Mo": [2.73, 2.73, 2.73, 2.73, 2.73, 2.73, 2.73, 2.73, 3.15, 3.15, 3.15, 3.15, 3.15, 3.15]}, "next_atom_beyond_those_A": 4.46, "Voronoi_volume_A3": 15.6}, "nearest_atom_to_that_site_now_A": 2.71, "Pt_to_that_A": 3.11, "over_the_lowest_form_eV": {"r²SCAN": 0.5}}], "lowest_form_over_the_lowest_state_of_Pt_here_eV": {"r²SCAN": 2.43, "PBEsol": 2.38, "RPBE": 2.18}, "main_hops": [{"hop": 1, "between_forms": ["A", "A"], "atoms_that_move_A": [["Pt", 2.48]], "Pt_at_the_top": {"neighbours_A": {"Mo": [2.68, 2.68, 2.68, 2.68, 2.68, 2.68]}, "next_atom_beyond_those_A": 3.35, "Voronoi_volume_A3": 19.3, "Bader_charge_e": -1.11}, "top_over_its_two_ends_eV": {"r²SCAN": [0.9, 0.9]}, "top_over_the_lowest_form_eV": {"r²SCAN": 0.9}}, {"hop": 2, "between_forms": ["A", "B"], "atoms_that_move_A": [["Mo", 2.66]], "Mo_at_the_top": {"neighbours_A": {"Mo": [2.64, 2.64, 2.66, 2.66, 2.72], "Pt": [2.67]}, "next_atom_beyond_those_A": 3.26, "Voronoi_volume_A3": 19.2, "Bader_charge_e": 0.26}, "top_over_its_two_ends_eV": {"r²SCAN": [1.42, 0.91]}, "top_over_the_lowest_form_eV": {"r²SCAN": 1.42}}], "lowest_route_in_any_direction": {"hops_in_a_repeat": 5, "repeat_A": 2.74, "highest_hop": 2, "migration_barrier_eV": {"r²SCAN": 1.42, "PBEsol": 1.29, "RPBE": 1.25}}}, {"defect": "Pt as an interstitial, or on a site beside an interstitial Mo atom", "not_calculated": "The learned potential put this defect's forms, and any routes that it found, over 1 eV above another's."}], "at_the_interface": [{"defect": "Pt on a site", "searched": {"PET-MAD": {"starts": 29, "forms": 13}, "r²SCAN": {"forms": 1}}, "forms": [{"form": "A", "Pt": {"height_A": -1.64, "neighbours_A": {"Ti": [2.5], "Mo": [2.69, 2.69, 2.69, 2.69, 2.81, 2.81, 2.81, 2.81, 2.87]}, "next_atom_beyond_those_A": 3.38, "Voronoi_volume_A3": 15.7, "from_the_nearest_Mo_site_A": 0.18, "Bader_charge_e": -1.48}, "over_the_lowest_form_eV": {"r²SCAN": 0.0}}], "lowest_form_over_the_lowest_state_of_Pt_here_eV": {"r²SCAN": 0.0, "PBEsol": 0.0, "RPBE": 0.0}}, {"defect": "Pt in place of Mo, with one Mo vacancy", "searched": {"PET-MAD": {"starts": 197, "forms": 181, "paths": 477}, "r²SCAN": {"forms": 12, "paths": 8, "further_tops_looked_at": 28}}, "forms": [{"form": "A", "Pt": {"height_A": -1.6, "neighbours_A": {"Ti": [2.48], "Mo": [2.64, 2.64, 2.66, 2.67, 2.84, 2.84, 2.87, 2.87, 2.9]}, "next_atom_beyond_those_A": 3.33, "Voronoi_volume_A3": 15.8, "from_the_nearest_Mo_site_A": 0.22, "Bader_charge_e": -1.42}, "emptiest_Mo_site_before_it_was_emptied": {"height_A": -0.82, "neighbours_A": {"N": [2.04]}, "next_atom_beyond_those_A": 2.52, "Voronoi_volume_A3": 15.1}, "nearest_atom_to_that_site_now_A": 1.58, "Pt_to_that_A": 4.71, "host_atoms_well_off_their_sites": 1, "over_the_lowest_form_eV": {"r²SCAN": 0.0}}, {"form": "B", "Pt": {"height_A": -3.07, "neighbours_A": {"Mo": [2.51, 2.65, 2.69, 2.69, 2.81, 2.85, 2.85, 2.92, 3.01, 3.21, 3.22, 3.27, 3.27]}, "next_atom_beyond_those_A": 4.14, "Voronoi_volume_A3": 16.4, "from_the_nearest_Mo_site_A": 0.03, "Bader_charge_e": -1.33}, "emptiest_Mo_site_before_it_was_emptied": {"height_A": -1.83, "neighbours_A": {"Ti": [2.56], "Mo": [2.6, 2.61, 2.61, 2.61, 2.74, 2.86, 2.86, 2.86, 2.86]}, "next_atom_beyond_those_A": 3.54, "Voronoi_volume_A3": 15.3}, "nearest_atom_to_that_site_now_A": 2.47, "Pt_to_that_A": 5.2, "over_the_lowest_form_eV": {"r²SCAN": 1.27}}, {"form": "C", "Pt": {"height_A": -2.74, "neighbours_A": {"Mo": [2.79, 2.84, 2.87, 2.87, 2.89, 2.93, 2.97, 2.98, 3.01, 3.02, 3.02, 3.02, 3.32]}, "next_atom_beyond_those_A": 3.99, "Voronoi_volume_A3": 18.0, "from_the_nearest_Mo_site_A": 0.47, "Bader_charge_e": -1.28}, "emptiest_Mo_site_before_it_was_emptied": {"height_A": -0.82, "neighbours_A": {"N": [2.04]}, "next_atom_beyond_those_A": 2.52, "Voronoi_volume_A3": 15.1}, "nearest_atom_to_that_site_now_A": 1.73, "Pt_to_that_A": 2.08, "host_atoms_well_off_their_sites": 1, "over_the_lowest_form_eV": {"r²SCAN": 2.25}}, {"form": "D", "Pt": {"height_A": -3.11, "neighbours_A": {"Mo": [2.5, 2.65, 2.68, 2.7, 2.79, 2.86, 2.89, 2.94, 3.01, 3.07, 3.16, 3.19]}, "next_atom_beyond_those_A": 4.18, "Voronoi_volume_A3": 16.6, "from_the_nearest_Mo_site_A": 0.09, "Bader_charge_e": -1.39}, "emptiest_Mo_site_before_it_was_emptied": {"height_A": -1.19, "neighbours_A": {"N": [2.32], "Mo": [2.6, 2.6, 2.67, 2.67, 2.86], "Ti": [2.77]}, "next_atom_beyond_those_A": 3.14, "Voronoi_volume_A3": 16.3}, "nearest_atom_to_that_site_now_A": 2.46, "Pt_to_that_A": 3.22, "over_the_lowest_form_eV": {"r²SCAN": 2.28}}, {"form": "E", "Pt": {"height_A": -1.71, "neighbours_A": {"Mo": [2.51, 2.63, 2.65, 2.66, 2.77, 2.84, 3.04, 3.1], "Ti": [2.86]}, "next_atom_beyond_those_A": 3.22, "Voronoi_volume_A3": 17.7, "from_the_nearest_Mo_site_A": 0.85, "Bader_charge_e": -1.39}, "emptiest_Mo_site_before_it_was_emptied": {"height_A": -3.08, "neighbours_A": {"Mo": [2.52, 2.58, 2.69, 2.69, 2.73, 2.81, 2.91, 2.91, 3.06, 3.14, 3.14, 3.19, 3.19]}, "next_atom_beyond_those_A": 4.11, "Voronoi_volume_A3": 15.9}, "nearest_atom_to_that_site_now_A": 2.37, "Pt_to_that_A": 2.37, "over_the_lowest_form_eV": {"r²SCAN": 2.79}}], "lowest_form_over_the_lowest_state_of_Pt_here_eV": {"r²SCAN": 0.73, "PBEsol": 0.84, "RPBE": 0.62}, "main_hops": [{"hop": 1, "between_forms": ["B", "E"], "atoms_that_move_A": [["Mo", 2.38], ["Pt", 2.37]], "Pt_at_the_top": {"height_A": -2.01, "neighbours_A": {"Mo": [2.47, 2.57, 2.69, 2.7, 2.73, 2.78, 2.79, 2.97], "Ti": [3.01]}, "next_atom_beyond_those_A": 3.51, "Voronoi_volume_A3": 17.2, "Bader_charge_e": -1.4}, "top_over_its_two_ends_eV": {"r²SCAN": [1.83, 0.31]}, "top_over_the_lowest_form_eV": {"r²SCAN": 3.1}}, {"hop": 2, "between_forms": ["one that isn't listed", "E"], "atoms_that_move_A": [["Mo", 2.2], ["Mo", 1.64]], "Mo_at_the_top": {"height_A": -2.01, "neighbours_A": {"Pt": [2.57], "Mo": [2.6, 2.62, 2.68, 2.87, 2.91]}, "next_atom_beyond_those_A": 3.2, "Voronoi_volume_A3": 19.1, "Bader_charge_e": 0.21}, "top_over_the_lowest_form_eV": {"r²SCAN": 3.15}}, {"hop": 3, "between_forms": ["C", "D"], "atoms_that_move_A": [["Mo", 2.42], ["Mo", 0.93]], "Mo_at_the_top": {"height_A": -0.84, "neighbours_A": {"N": [2.17, 2.8], "Ti": [2.53, 2.72], "Pt": [2.56], "Mo": [2.79]}, "next_atom_beyond_those_A": 3.0, "Voronoi_volume_A3": 17.9, "Bader_charge_e": 0.37}, "top_over_its_two_ends_eV": {"r²SCAN": [0.93, 0.9]}, "top_over_the_lowest_form_eV": {"r²SCAN": 3.18}}], "lowest_route_along_[010]": {"hops_in_a_repeat": 16, "repeat_A": {"[010]": 6.3, "[-100]": 6.3}, "highest_hop": 3, "migration_barrier_eV": {"r²SCAN": 3.18, "PBEsol": 3.06, "RPBE": 2.9}}, "lowest_route_along_[-100]": {"hops_in_a_repeat": 16, "repeat_A": {"[010]": 6.3, "[-100]": 6.3}, "highest_hop": 3, "migration_barrier_eV": {"r²SCAN": 3.18, "PBEsol": 3.06, "RPBE": 2.9}}}, {"defect": "Pt as an interstitial, or on a site beside an interstitial Mo atom", "searched": {"PET-MAD": {"starts": 257, "forms": 146, "paths": 1179}, "r²SCAN": {"forms": 31, "paths": 23, "further_tops_looked_at": 9}}, "forms": [{"form": "A", "Pt": {"height_A": -2.13, "neighbours_A": {"Mo": [2.53, 2.54, 2.68, 2.76, 2.77, 2.81, 2.81, 2.93, 2.93], "Ti": [3.19]}, "next_atom_beyond_those_A": 3.56, "Voronoi_volume_A3": 16.5, "from_the_nearest_Mo_site_A": 0.44, "Bader_charge_e": -1.42}, "Mo_atom_farthest_off_a_site": {"height_A": -1.94, "neighbours_A": {"Mo": [2.38, 2.48, 2.48, 2.53, 2.53, 2.74, 2.78, 2.78, 2.84], "Ti": [3.05]}, "next_atom_beyond_those_A": 3.71, "Voronoi_volume_A3": 13.7, "from_the_nearest_Mo_site_A": 1.31}, "Pt_to_that_A": 4.19, "host_atoms_well_off_their_sites": 2, "over_the_lowest_form_eV": {"r²SCAN": 0.0}}, {"form": "B", "Pt": {"height_A": -2.14, "neighbours_A": {"Mo": [2.53, 2.54, 2.68, 2.77, 2.77, 2.81, 2.81, 2.92, 2.93], "Ti": [3.19]}, "next_atom_beyond_those_A": 3.55, "Voronoi_volume_A3": 16.5, "from_the_nearest_Mo_site_A": 0.44, "Bader_charge_e": -1.43}, "Mo_atom_farthest_off_a_site": {"height_A": -1.94, "neighbours_A": {"Mo": [2.38, 2.48, 2.48, 2.53, 2.53, 2.73, 2.79, 2.79, 2.84], "Ti": [3.05]}, "next_atom_beyond_those_A": 3.7, "Voronoi_volume_A3": 13.7, "from_the_nearest_Mo_site_A": 1.33}, "Pt_to_that_A": 4.2, "host_atoms_well_off_their_sites": 2, "over_the_lowest_form_eV": {"r²SCAN": 0.04}}, {"form": "C", "Pt": {"height_A": -1.83, "neighbours_A": {"Mo": [2.46, 2.59, 2.59, 2.71, 2.74, 2.8, 2.8, 2.8, 2.8], "Ti": [2.9]}, "next_atom_beyond_those_A": 3.44, "Voronoi_volume_A3": 15.3, "from_the_nearest_Mo_site_A": 0.21, "Bader_charge_e": -1.49}, "Mo_atom_farthest_off_a_site": {"height_A": -1.96, "neighbours_A": {"Mo": [2.32, 2.43, 2.43, 2.57, 2.57, 2.75, 2.81, 2.86, 2.86]}, "next_atom_beyond_those_A": 3.09, "Voronoi_volume_A3": 13.7, "from_the_nearest_Mo_site_A": 1.32}, "Pt_to_that_A": 4.07, "host_atoms_well_off_their_sites": 2, "over_the_lowest_form_eV": {"r²SCAN": 0.08}}, {"form": "D", "Pt": {"height_A": -2.32, "neighbours_A": {"Mo": [2.54, 2.55, 2.57, 2.62, 2.66, 2.77, 2.8, 2.81]}, "next_atom_beyond_those_A": 3.17, "Voronoi_volume_A3": 15.9, "from_the_nearest_Mo_site_A": 1.63, "Bader_charge_e": -1.39}, "host_atoms_well_off_their_sites": 2, "over_the_lowest_form_eV": {"r²SCAN": 0.43}}, {"form": "E", "Pt": {"height_A": -0.75, "neighbours_A": {"N": [2.09]}, "next_atom_beyond_those_A": 2.52, "Voronoi_volume_A3": 15.5, "from_the_nearest_Mo_site_A": 0.19, "Bader_charge_e": -1.25}, "Mo_atom_farthest_off_a_site": {"height_A": -1.93, "neighbours_A": {"Mo": [2.4, 2.45, 2.49, 2.52, 2.61, 2.7, 2.76, 2.84, 2.9], "Ti": [3.02]}, "next_atom_beyond_those_A": 3.73, "Voronoi_volume_A3": 13.8, "from_the_nearest_Mo_site_A": 1.33}, "Pt_to_that_A": 4.73, "host_atoms_well_off_their_sites": 3, "over_the_lowest_form_eV": {"r²SCAN": 0.91}}, {"form": "F", "Pt": {"height_A": -0.6, "neighbours_A": {"N": [2.05]}, "next_atom_beyond_those_A": 2.47, "Voronoi_volume_A3": 13.9, "from_the_nearest_Mo_site_A": 0.72, "Bader_charge_e": -1.22}, "Mo_atom_farthest_off_a_site": {"height_A": -1.88, "neighbours_A": {"Mo": [2.35, 2.45, 2.59, 2.72, 2.76, 2.85, 2.89, 2.95], "Pt": [2.47], "Ti": [3.07]}, "next_atom_beyond_those_A": 3.5, "Voronoi_volume_A3": 14.7, "from_the_nearest_Mo_site_A": 1.72}, "Pt_to_that_A": 2.47, "host_atoms_well_off_their_sites": 1, "over_the_lowest_form_eV": {"r²SCAN": 1.51}}, {"form": "G", "Pt": {"height_A": -0.65, "neighbours_A": {"N": [2.1], "Mo": [2.48, 2.58, 2.64, 2.72], "Ti": [2.6, 2.61]}, "next_atom_beyond_those_A": 2.91, "Voronoi_volume_A3": 14.7, "from_the_nearest_Mo_site_A": 0.76, "Bader_charge_e": -1.19}, "Mo_atom_farthest_off_a_site": {"height_A": -1.86, "neighbours_A": {"Mo": [2.33, 2.46, 2.63, 2.71, 2.78, 2.84, 2.9, 3.01], "Pt": [2.48], "Ti": [3.05]}, "next_atom_beyond_those_A": 3.5, "Voronoi_volume_A3": 14.8, "from_the_nearest_Mo_site_A": 1.71}, "Pt_to_that_A": 2.48, "host_atoms_well_off_their_sites": 1, "over_the_lowest_form_eV": {"r²SCAN": 1.69}}], "lowest_form_over_the_lowest_state_of_Pt_here_eV": {"r²SCAN": 2.86, "PBEsol": 2.51, "RPBE": 2.46}, "main_hops": [{"hop": 1, "between_forms": ["G", "D"], "atoms_that_move_A": [["Pt", 2.53], ["Mo", 1.79], ["Mo", 1.36]], "Pt_at_the_top": {"height_A": -0.95, "neighbours_A": {"N": [2.46, 3.09], "Mo": [2.51, 2.55, 2.6, 2.61], "Ti": [2.58, 2.86]}, "next_atom_beyond_those_A": 3.26, "Voronoi_volume_A3": 16.1, "Bader_charge_e": -1.18}, "top_over_its_two_ends_eV": {"r²SCAN": [0.17, 1.43]}, "top_over_the_lowest_form_eV": {"r²SCAN": 1.86}}, {"hop": 2, "between_forms": ["E", "F"], "atoms_that_move_A": [["Mo", 1.97], ["Mo", 1.77], ["Mo", 1.37], ["Mo", 1.11], ["Mo", 1.0]], "Mo_at_the_top": {"height_A": -1.27, "neighbours_A": {"Mo": [2.43, 2.47, 2.57, 2.63, 2.95, 3.02, 3.02], "N": [2.62], "Ti": [2.66]}, "next_atom_beyond_those_A": 3.37, "Voronoi_volume_A3": 15.8, "Bader_charge_e": -0.09}, "top_over_its_two_ends_eV": {"r²SCAN": [1.3, 0.71]}, "top_over_the_lowest_form_eV": {"r²SCAN": 2.22}}], "lowest_route_along_[010]": {"hops_in_a_repeat": 19, "repeat_A": {"[010]": 6.3, "[-100]": 6.3}, "highest_hop": 2, "migration_barrier_eV": {"r²SCAN": 2.22, "PBEsol": 2.46, "RPBE": 2.23}}, "lowest_route_along_[-100]": {"hops_in_a_repeat": 19, "repeat_A": {"[010]": 6.3, "[-100]": 6.3}, "highest_hop": 2, "migration_barrier_eV": {"r²SCAN": 2.22, "PBEsol": 2.46, "RPBE": 2.23}}}], "result": {"in the perfect crystal": {"carried_in_r²SCAN_by": "Pt in place of Mo, with one Mo vacancy", "activation_energy_eV": {"r²SCAN": 3.85, "PBEsol": 3.67, "RPBE": 3.43}}, "along [010]": {"carried_in_r²SCAN_by": "Pt in place of Mo, with one Mo vacancy", "activation_energy_eV": {"r²SCAN": 3.91, "PBEsol": 3.89, "RPBE": 3.53}}, "along [-100]": {"carried_in_r²SCAN_by": "Pt in place of Mo, with one Mo vacancy", "activation_energy_eV": {"r²SCAN": 3.91, "PBEsol": 3.89, "RPBE": 3.53}}, "segregation_energy_eV_negative_if_bound": {"r²SCAN": -2.87, "PBEsol": -2.67, "RPBE": -2.58}, "easiest_top_over_the_lowest_state_in_the_perfect_crystal_eV": {"r²SCAN": 1.04, "PBEsol": 1.22, "RPBE": 0.94}, "easiest_direction_less_the_perfect_crystal_eV": {"r²SCAN": 0.06, "PBEsol": 0.22, "RPBE": 0.09}, "agreement": "The methods agree on the sign. In r²SCAN, PBEsol and RPBE the activation energy is higher along the interface. They span 0.16 eV, or 73% of the largest.", "with_the_segregation_energy_counted": {"about": "That difference plus the segregation energy is the change in the activation energy of the flux of Pt, while it's dilute and in equilibrium with the perfect crystal. A strongly bound one soon fills its sites, and then gains less.", "easiest_direction_less_the_perfect_crystal_eV": {"r²SCAN": -2.81, "PBEsol": -2.45, "RPBE": -2.49}, "agreement": "The methods agree on the sign. In r²SCAN, PBEsol and RPBE that flux has a lower activation energy along the interface. They span 0.36 eV, or 13% of the largest."}, "log10_rates": {"about": "The common logarithm of (kT/h) exp(−E/kT), per second, with that activation energy as E. The prefactor is assumed, and entropies and correlation are left out, so it may be off by a few powers of ten.", "at_100_C": {"easiest direction": {"r²SCAN": -39.9, "PBEsol": -39.6, "RPBE": -34.8, "spread": 5.1}, "perfect crystal": {"r²SCAN": -39.1, "PBEsol": -36.7, "RPBE": -33.4, "spread": 5.7}}, "at_400_C": {"easiest direction": {"r²SCAN": -16.1, "PBEsol": -16.0, "RPBE": -13.3, "spread": 2.8}, "perfect crystal": {"r²SCAN": -15.7, "PBEsol": -14.3, "RPBE": -12.5, "spread": 3.2}}}}, "structures": {"of": "Pt in place of Mo, with one Mo vacancy, at the interface, relaxed in r²SCAN", "cell_A": [[6.3013, 6.3013, 0.0], [-6.3013, 6.3013, 0.0], [-0.3913, -0.3913, 23.6406]], "interface_at_z_A": 11.82, "symbols": "Ti N Ti N Ti N Ti N Ti N Ti N Ti N Ti N Ti N Mo Mo Mo Mo Mo Mo Mo Mo Ti N Ti N Ti N Ti N Ti N Ti N Ti N Ti N Ti N Ti N Ti N Ti N Ti N Ti N Ti N Ti N Ti N Ti N Ti N Ti N Ti N Ti N Ti N Ti N Ti N Ti N Ti N Mo Mo Mo Mo Mo Mo Mo Mo Mo Mo Mo Mo Mo Mo Mo Mo Mo Mo Mo Mo Mo Mo Mo Mo Mo Mo Mo Mo Mo Mo Mo Mo Mo Mo Mo Mo Mo Mo Mo Mo Mo Mo Mo Mo Mo Mo Mo Mo Mo Mo Mo Mo Mo Mo Mo Mo Mo Mo Mo Mo Mo Mo Mo Mo Pt", "lowest_form_A": [[6.43, -4.07, 19.22], [6.33, -6.25, 19.46], [2.11, 0.07, 19.35], [2.19, -2.01, 19.34], [4.27, -2.09, 19.35], [4.25, -4.17, 19.46], [10.57, 0.07, 19.35], [10.54, -2.02, 19.36], [6.41, 4.2, 19.25], [6.34, 2.15, 19.35], [8.4, 2.21, 19.25], [8.48, 0.04, 19.36], [8.42, -2.08, 19.26], [2.19, 2.15, 19.35], [4.27, 2.18, 19.27], [4.27, 0.07, 19.15], [6.38, 0.07, 19.27], [6.35, -2.0, 19.35], [5.86, 5.15, 21.56], [5.78, -4.72, 21.58], [9.35, 1.66, 21.56], [2.71, -1.48, 21.5], [2.71, 1.81, 21.5], [9.28, -1.22, 21.51], [6.01, -1.49, 21.5], [6.02, 1.83, 21.51], [6.36, 2.16, 12.69], [6.38, 0.03, 12.78], [8.46, 0.07, 12.92], [8.49, -2.01, 12.92], [4.27, 4.27, 12.92], [4.23, 2.18, 12.78], [4.32, 0.12, 12.95], [4.26, -2.05, 13.01], [6.41, -2.08, 12.97], [6.36, -4.14, 12.84], [8.42, -4.09, 12.97], [2.15, 0.07, 13.01], [2.09, -2.11, 12.96], [8.49, 2.14, 12.8], [4.3, -4.19, 12.97], [10.56, 0.07, 13.02], [6.31, -6.2, 12.97], [6.34, 4.3, 12.8], [6.37, 0.07, 15.0], [6.36, -2.03, 15.05], [8.47, -2.02, 15.06], [2.17, 2.17, 15.05], [4.27, 2.17, 15.0], [4.26, 0.06, 15.02], [4.26, -2.04, 15.02], [4.25, -4.14, 15.07], [6.36, -4.14, 15.08], [0.06, 0.06, 15.07], [2.16, 0.06, 15.02], [2.16, -2.04, 15.05], [8.45, 2.16, 15.04], [8.46, 0.06, 15.03], [10.54, 0.05, 15.08], [10.56, -2.04, 15.03], [6.36, 4.25, 15.04], [6.36, 2.16, 14.98], [6.34, -2.02, 17.18], [6.36, -4.14, 17.18], [2.18, 2.14, 17.18], [2.15, 0.06, 17.2], [4.25, 0.05, 17.18], [4.26, -2.05, 17.2], [4.26, -4.16, 17.23], [10.56, 0.07, 17.23], [6.34, -6.24, 17.23], [6.36, 4.26, 17.17], [2.18, -2.02, 17.17], [8.46, 2.16, 17.17], [8.48, 0.06, 17.2], [8.46, -2.04, 17.18], [10.56, -2.01, 17.2], [4.26, 2.17, 17.16], [6.35, 2.15, 17.17], [6.37, 0.06, 17.16], [1.26, 0.19, 23.04], [7.54, -2.96, 23.02], [4.39, -2.94, 23.04], [4.38, 0.19, 22.97], [4.39, 3.32, 23.0], [10.68, 0.18, 23.2], [7.52, 0.19, 23.0], [7.53, 3.33, 23.02], [3.21, 2.15, 1.0], [9.49, -1.01, 1.0], [6.35, -0.98, 1.0], [6.34, 2.15, 0.99], [6.36, 5.29, 1.02], [6.36, -4.14, 1.01], [9.49, 2.16, 1.02], [3.21, -0.99, 1.0], [4.77, 3.72, 2.55], [11.08, 0.58, 2.63], [7.92, 0.58, 2.55], [7.93, 3.73, 2.58], [1.63, 0.58, 2.56], [7.93, -2.57, 2.58], [4.77, -2.56, 2.56], [4.78, 0.58, 2.54], [9.49, 2.15, 4.18], [3.2, -1.0, 4.17], [6.35, 5.3, 4.18], [6.35, -4.15, 4.17], [6.35, -0.99, 4.17], [6.35, 2.15, 4.17], [3.2, 2.15, 4.17], [9.5, -1.0, 4.16], [4.76, -2.57, 5.72], [4.77, 0.57, 5.75], [1.63, 0.57, 5.72], [7.92, -2.58, 5.76], [7.93, 0.57, 5.73], [7.93, 3.73, 5.76], [4.77, 3.73, 5.73], [11.07, 0.57, 5.79], [6.37, -0.99, 7.34], [6.35, 2.15, 7.32], [3.21, 2.17, 7.34], [9.5, -1.0, 7.32], [9.49, 2.12, 7.35], [3.2, -1.0, 7.34], [6.32, 5.29, 7.35], [6.34, -4.16, 7.31], [7.94, 0.55, 8.85], [8.02, 3.82, 9.0], [4.74, 3.74, 8.85], [11.04, 0.55, 9.06], [4.89, -2.7, 8.78], [4.68, 0.48, 8.98], [1.5, 0.69, 8.78], [7.92, -2.58, 9.0], [9.2, 2.09, 10.59], [2.27, -0.08, 11.02], [6.29, 5.0, 10.59], [6.32, -4.17, 10.56], [6.39, -0.65, 10.6], [3.54, 2.19, 10.6], [9.38, -1.11, 10.45], [4.12, -1.92, 11.02], [6.35, 2.16, 10.22]], "top_of_the_easiest_route_A": [[6.43, -4.07, 19.22], [6.33, -6.25, 19.46], [2.11, 0.07, 19.35], [2.19, -2.01, 19.34], [4.27, -2.09, 19.35], [4.25, -4.17, 19.46], [10.57, 0.07, 19.35], [10.54, -2.02, 19.36], [6.41, 4.2, 19.25], [6.34, 2.15, 19.35], [8.4, 2.21, 19.25], [8.48, 0.04, 19.36], [8.42, -2.08, 19.26], [2.19, 2.15, 19.35], [4.27, 2.18, 19.27], [4.27, 0.07, 19.15], [6.38, 0.07, 19.27], [6.35, -2.0, 19.35], [5.86, 5.15, 21.56], [5.78, -4.72, 21.58], [9.35, 1.66, 21.56], [2.71, -1.48, 21.5], [2.71, 1.81, 21.5], [9.28, -1.22, 21.51], [6.01, -1.49, 21.5], [6.02, 1.83, 21.51], [6.3, 2.23, 12.81], [6.33, 0.07, 12.82], [8.34, 0.15, 13.0], [8.46, -1.98, 12.99], [4.28, 4.33, 12.93], [4.21, 2.2, 12.81], [4.32, 0.1, 12.93], [4.23, -2.01, 12.99], [6.37, -2.04, 12.93], [6.37, -4.09, 12.92], [8.42, -4.09, 12.95], [2.13, 0.08, 13.0], [2.06, -2.11, 12.98], [8.44, 2.17, 12.92], [4.3, -4.05, 13.03], [10.5, 0.17, 12.96], [6.3, -6.15, 12.93], [6.31, 4.34, 12.79], [6.34, 0.1, 15.06], [6.34, -2.01, 15.06], [8.45, -2.01, 15.05], [2.15, 2.19, 15.06], [4.25, 2.19, 15.01], [4.24, 0.09, 15.02], [4.24, -2.01, 15.03], [4.24, -4.11, 15.11], [6.36, -4.12, 15.11], [0.04, 0.09, 15.06], [2.14, 0.08, 15.01], [2.14, -2.02, 15.06], [8.43, 2.18, 15.09], [8.44, 0.09, 15.07], [10.53, 0.1, 15.04], [10.54, -2.0, 15.03], [6.33, 4.29, 15.03], [6.34, 2.19, 15.0], [6.33, -2.01, 17.2], [6.35, -4.13, 17.18], [2.17, 2.15, 17.19], [2.14, 0.07, 17.2], [4.24, 0.06, 17.18], [4.25, -2.04, 17.2], [4.25, -4.15, 17.24], [10.56, 0.08, 17.22], [6.33, -6.23, 17.23], [6.35, 4.28, 17.17], [2.17, -2.0, 17.18], [8.45, 2.18, 17.19], [8.48, 0.07, 17.2], [8.45, -2.03, 17.18], [10.55, -2.0, 17.2], [4.25, 2.18, 17.17], [6.33, 2.17, 17.17], [6.36, 0.08, 17.18], [1.27, 0.17, 23.03], [7.55, -2.98, 23.0], [4.4, -2.95, 23.04], [4.4, 0.17, 22.96], [4.41, 3.31, 22.99], [10.7, 0.17, 23.19], [7.53, 0.17, 23.0], [7.55, 3.31, 23.01], [3.24, 2.11, 0.98], [9.52, -1.05, 0.98], [6.38, -1.02, 0.99], [6.37, 2.11, 0.99], [6.39, 5.25, 1.0], [6.39, -4.17, 1.0], [9.51, 2.12, 1.01], [3.23, -1.03, 0.99], [4.81, 3.66, 2.54], [11.11, 0.52, 2.61], [7.96, 0.52, 2.54], [7.96, 3.67, 2.56], [1.67, 0.52, 2.54], [7.97, -2.62, 2.54], [4.81, -2.62, 2.55], [4.82, 0.52, 2.53], [9.54, 2.08, 4.16], [3.25, -1.07, 4.16], [6.4, 5.22, 4.16], [6.4, -4.22, 4.13], [6.4, -1.06, 4.16], [6.4, 2.07, 4.17], [3.26, 2.08, 4.15], [9.55, -1.07, 4.14], [4.83, -2.66, 5.7], [4.83, 0.48, 5.75], [1.69, 0.48, 5.69], [7.99, -2.66, 5.66], [7.99, 0.48, 5.72], [8.0, 3.63, 5.74], [4.83, 3.63, 5.71], [11.14, 0.47, 5.74], [6.4, -1.07, 7.33], [6.43, 2.03, 7.34], [3.29, 2.04, 7.32], [9.55, -1.15, 7.27], [9.53, 2.02, 7.29], [3.25, -1.13, 7.36], [6.43, 5.11, 7.29], [6.44, -4.24, 7.19], [8.21, 0.38, 8.9], [8.13, 3.68, 9.06], [4.82, 3.69, 8.89], [4.93, -2.9, 8.78], [4.72, 0.42, 8.95], [1.51, 0.57, 8.74], [7.92, -2.76, 8.76], [10.0, 0.9, 10.98], [2.27, -0.12, 11.01], [6.34, 4.91, 10.61], [6.5, -4.12, 10.66], [6.37, -0.87, 10.44], [6.58, 1.96, 10.06], [3.6, 2.18, 10.63], [4.07, -2.05, 10.94], [8.72, -1.82, 10.94], [11.26, 0.47, 8.79]]}, "notes_on_the_results": {"doubts": ["For Pt as an interstitial, or on a site beside an interstitial Mo atom, at the interface: its highest hop along [010] moves 5 atoms at once, by 7.2 Å in all, in a cell only 8.9 Å wide, so its barrier may depend on that width.", "For Pt as an interstitial, or on a site beside an interstitial Mo atom, at the interface: its highest hop along [-100] moves 5 atoms at once, by 7.2 Å in all, in a cell only 8.9 Å wide, so its barrier may depend on that width."]}, "run_times": ["search for forms and paths on the learned potential PET-MAD, 45 runs (127 to 147 atoms): 2 to 3,586 s each on 8 vCPUs (AMD EPYC, AMD EPYC 9755, Intel Xeon).", "search for forms and paths on the learned potential PET-MAD, 4 runs (145 to 147 atoms): 26 to 6,639 s each on 16 vCPUs (AMD EPYC, AMD EPYC 9755).", "force constants on the learned potential PET-MAD, from which DFT's optimiser starts, 29 runs (145 to 147 atoms): 33 to 560 s each on 8 vCPUs (AMD EPYC, AMD EPYC 9755, Intel Xeon).", "r²SCAN relaxations of forms, paths and saddles in the DFT code, 41 runs (145 to 147 atoms): 16 to 371 s each on one H100.", "r²SCAN single point, with a search for lower electronic states, in the DFT code, 24 runs (127 to 147 atoms): 40 to 62 s each on one H100.", "PBEsol stresses of the perfect crystal, for its lattice, in the DFT code (1 atoms): 5 s on 16 vCPUs (AMD EPYC).", "PBEsol single point, with a search for lower electronic states, in the DFT code, 10 runs (127 to 147 atoms): 25 to 44 s each on one H100.", "RPBE stresses of the perfect crystal, for its lattice, in the DFT code (1 atoms): 4 s on 16 vCPUs (AMD EPYC).", "RPBE single point, with a search for lower electronic states, in the DFT code, 10 runs (127 to 147 atoms): 19 to 29 s each on one H100.", "PBEsol single point, with a search for lower electronic states, in the DFT code (146 atoms): 37 s on one H200.", "RPBE single point, with a search for lower electronic states, in the DFT code (146 atoms): 33 s on one H200.", "r²SCAN relaxations of forms, paths and saddles in the DFT code, 7 runs (127 to 128 atoms): 286 to 1,535 s each on 16 vCPUs (AMD EPYC 9755, Intel Xeon 6975P-C, Intel Xeon Platinum 8259CL).", "r²SCAN single point, with a search for lower electronic states, in the DFT code (128 atoms): 310 s on 16 vCPUs (AMD EPYC).", "PBEsol single point, with a search for lower electronic states, in the DFT code (128 atoms): 217 s on 16 vCPUs (AMD EPYC).", "RPBE single point, with a search for lower electronic states, in the DFT code (128 atoms): 160 s on 16 vCPUs (AMD EPYC)."]}